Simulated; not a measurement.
{"formula": "CsKH4", "space_group": "P1", "property": "refractive index and optical absorption", "method": {"name": "r²SCAN by independent particles, moved to HSE06's gap, without excitons, local fields, phonons or spin–orbit coupling", "program": "dft", "known_error": "In our tests on 54 crystals with direct gaps over 1.2 eV, it missed the refractive index measured below the gap by 3% on average, while Abbe numbers were about a quarter too high, and absorption near the edge was often only half the measured."}, "notes": ["The onsets share the error of HSE06's gap. In our tests on 150 semiconductors to which it gave 1 to 4 eV, HSE06 missed the measured gap by 0.3 eV on average, and was up to about 1 eV too narrow in ionic ones.", "Coordinates of k are in the reciprocal axes of the conventional cell.", "The remaining notes are on the crystal's structure and ground state.", "The gap in r²SCAN is typically 20 to 30% too narrow, by our tests."], "values": {"refractive_index_at_long_wavelengths": 1.61, "electronic_permittivity": 2.59, "refractive_index_at_589_nm": 1.66, "refractive_index_at_589_nm_by_polarisation": {"at 38° from b": 1.63, "at 38° from a": 1.65, "at 55° from c": 1.7}, "birefringence_at_long_wavelengths": 0.059, "birefringence_at_589_nm": 0.067, "abbe_number": 16, "onset_of_direct_absorption_at_1_per_μm_eV": 3.81, "onset_above_band_gap_eV": 0.08, "onset_of_direct_absorption_at_10_per_μm_eV": 4.17, "direct_absorption_at_589_nm_per_μm": 0, "efficiency_of_an_ideal_solar_cell_0.5_μm_thick_by_direct_absorption_percent": 0.3}, "structure": {"cell": {"a": 4.534, "b": 7.635, "c": 8.193, "alpha": 103.53, "beta": 106.74, "gamma": 90.54}, "sites": [["Cs", "1a", 0, 0, 0], ["Cs", "1a", 0.2652, 0.8386, 0.4951], ["K", "1a", 0.3377, 0.3968, 0.5949], ["K", "1a", 0.5739, 0.4747, 0.1307], ["H", "1a", 0.1408, 0.39, 0.2594], ["H", "1a", 0.2621, 0.6794, 0.8238], ["H", "1a", 0.4249, 0.7044, 0.8878], ["H", "1a", 0.4165, 0.1862, 0.8211], ["H", "1a", 0.6288, 0.8505, 0.2255], ["H", "1a", 0.7515, 0.1079, 0.4545], ["H", "1a", 0.8088, 0.1578, 0.5506], ["H", "1a", 0.8485, 0.6243, 0.6427]], "relaxed_in": "r²SCAN", "starting_structure": "a calculated one from the Alexandria database"}, "ground_state": {"method": "r²SCAN", "program": "dft", "energy_above_hull_meV_per_atom": 47, "magnetic_order": "none"}, "notes_on_the_results": {"notes": ["Every transition is moved up by 0.58 eV, which makes the least direct gap 3.74 eV, as in HSE06. That is also its band gap.", "The transition across r²SCAN's least direct gap, at the zone-boundary point k = (0, 0, 0.5), is weak: its Kane energy 2|p|²/m is 0.63 eV, as a mean over polarisations. The first transition at that point whose mean Kane energy is 1 eV or more lies 1.02 eV higher.", "Some polarisation reaches 1 per μm at 3.75 eV, and at 4.05 eV all of them do, a spread of 0.30 eV. The first polarisation lies at 14° from b and the last at 54° from c, 82° apart.", "Up to 11 eV, the mean ε₂, smoothed by 0.1 eV, has a peak of 2.5 at 5.4 eV."]}, "run_times": {"this_property": ["HSE06 single point with band energies (12 atoms, 24 k-points, bands at 7 k-points): 14 s on 16 vCPUs (Intel Xeon).", "r²SCAN single point with independent-particle optics (12 atoms, 60 k-points, 30-point k-mesh for the optics, 72 bands, k·p interpolation between the k-points): 60 s on 4 vCPUs (Intel Xeon).", "r²SCAN single point with independent-particle optics (12 atoms, 60 k-points, 1 k-point for the optics, 24 empty bands): 32 s on 4 vCPUs (Intel Xeon).", "Together these used 9.9 vCPU-minutes."]}}